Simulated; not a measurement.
{"material": "amorphous SiO₂/largely crystalline HfO₂ with an oxide layer of Pm", "family": "dipole layers between amorphous silica and largely crystalline hafnia", "design": {"dopant": "Pm", "codopant": null, "share": 50}, "added_cations_1e14_per_cm2": {"Pm": 7.26}, "method": "Learned potentials made this structure. NEP89 quenched the two films, and PET-MAD relaxed them, and then, with every mass set to 25 u, melted the middle of the stack at 5000 K, held it at 3200 K for 4.5 ps, cooled it to 1400 K in 9 ps and then to 100 K, and relaxed it. r²SCAN in our DFT code at 500 eV (PAW, Γ point, dipole correction) then relaxed it for up to 12 steps, towards 0.12 eV/Å. Atoms tagged 0 stayed where the potentials put them, and those tagged 2 moved as one body. The undoped stacks' and crystalline oxides' values were calculated beforehand in our DFT code, with the same PAW files. A threshold shift is the vacuum step of a blank, which is the same stack with a layer of HfO₂, less this stack's. The learned potential is poor for open 4f shells, so it melted La in place of Pm, and only the DFT relaxation tells the two apart. There Pm is trivalent, with its 4f electrons held in the core, so their levels are left out of the gap.", "check_against_measurements": "This method missed its check: for six elements, differences between mean shifts were 0.32 V off, where 0.25 was allowed and predicting no change gives 0.44. That supports a large change's direction, and not its size. The other quantities are unchecked. No measured shift was compared for Pm.", "limits": "There is no silicon channel, gate metal or fixed charge, and the layer was put at the interface by hand. The potentials have no explicit long-range electrostatics. PET-MAD's energies favour large dipoles more than r²SCAN's do, so it probably exaggerates differences between layers. The slab's free faces can set its gap. The melt's height is fixed by an assumed volume for each oxide, which the added thickness mostly repeats.", "note": "This is one small glass. Its step scatters from glass to glass by 0.6 to 1.2 V, depending on the layer, so only the mean of many is a prediction. A state's shares are as our DFT code divides it among the atoms, and another division would give other shares.", "caution": "Some of these results are doubtful; see the notes after them.", "zero_of_the_shifts": "The blank only adds HfO₂ to HfO₂, which should shift nothing, yet its vacuum step lies 0.26 ± 0.05 V from that of the stack with no layer, for an unknown cause. So the zero of these shifts is unsure by about that much, and those from the blank were mostly more negative than the measured ones.", "threshold_shift_of_all_cells_V": {"mean": -0.532, "standard_error": 0.08, "cells": 127, "mean_from_the_stack_with_no_layer": -0.267}, "r2SCAN": {"vacuum_step_hafnia_less_silica_eV": 1.519, "slab_gap_eV": 2.657, "highest_filled_state_shares": {"Si": 0.0, "O": 0.95, "Hf": 0.04, "Pm": 0.0}, "lowest_empty_state_shares": {"Si": 0.21, "O": 0.66, "Hf": 0.0, "Pm": 0.13}, "threshold_shift_V": -2.998, "largest_force_left_eV_per_angstrom": 0.119, "dopants": {"Pm": {"effective_coordination_number": 5.17, "oxygen_bond_angstrom": 2.338, "share_of_its_oxygens_on_Si": 0.44, "share_of_its_oxygens_on_Hf": 0.62}}, "Si_O_Si_bridges": 40, "oxygens_on_one_Si": 17, "O_O_bonds": 0}, "structure_from_the_learned_potentials": {"cell_angstrom": [10.5, 10.5, 29.0], "elements": "Si O Si O O O O O O Si O O Si O O O Si O O O Si O O O Si O O O O O Si O Si Si Si Si Si Si O O O O O Si Si O O O Si O O Si O Si Si O O Si O Si O O O O Si O O O O O Si O O Hf O O O O O O O O Hf Hf O Hf O O Hf O O O O O O O O O Hf Hf Hf Hf Hf Hf Hf O Hf O O O O O Hf Hf Hf Hf O O O Hf O O O Hf O O O Hf O O O O O Hf Hf O O O O Hf O Hf O O Pm Pm O O O O Pm Pm O Pm O O Pm Pm O O O O Pm O", "tags": "00101001100001000111111100000101000011100011011011010110011001000110111021122122111211212121211222121211122111121121221122221122221212211212122111111111111111111111", "positions_angstrom": [[4.132, 8.754, 5.75], [2.688, 8.373, 5.048], [0.358, 2.851, 11.151], [7.721, 10.191, 6.111], [6.467, 5.911, 14.425], [3.812, 10.216, 6.358], [1.936, 1.716, 5.869], [4.122, 3.309, 9.958], [7.058, 6.67, 12.052], [5.612, 3.394, 6.462], [0.353, 2.418, 7.958], [10.269, 0.332, 6.464], [8.254, 7.881, 8.286], [9.088, 5.502, 10.498], [8.756, 3.938, 7.721], [3.432, 5.638, 8.168], [9.342, 2.672, 8.552], [5.768, 8.437, 13.853], [8.93, 5.832, 15.921], [6.47, 2.37, 10.542], [6.88, 7.273, 13.668], [6.445, 4.958, 10.132], [0.28, 7.053, 11.805], [0.663, 4.398, 11.469], [0.407, 1.832, 6.42], [3.043, 1.366, 8.138], [9.001, 9.326, 8.268], [4.945, 4.82, 6.039], [0.233, 7.231, 5.37], [1.599, 2.357, 10.192], [9.237, 6.753, 5.808], [3.105, 8.043, 9.697], [8.638, 3.799, 6.094], [2.546, 6.866, 8.793], [3.883, 5.871, 6.613], [1.753, 7.31, 5.896], [0.194, 5.818, 10.818], [1.742, 1.391, 19.018], [3.444, 0.764, 10.65], [9.83, 2.774, 5.593], [2.514, 5.866, 5.718], [5.71, 3.415, 8.066], [6.849, 0.508, 15.329], [3.85, 0.85, 12.365], [7.04, 8.724, 5.892], [6.927, 2.312, 13.163], [0.741, 9.612, 10.892], [8.46, 1.379, 8.074], [5.746, 3.531, 9.688], [0.155, 1.988, 12.486], [4.424, 7.41, 6.638], [7.569, 6.072, 10.653], [5.634, 8.903, 5.088], [7.42, 1.912, 14.706], [10.48, 1.281, 13.996], [9.16, 6.843, 7.431], [8.917, 5.226, 5.38], [3.114, 2.067, 9.745], [7.753, 7.441, 9.73], [3.354, 1.25, 6.57], [6.888, 8.104, 7.414], [1.231, 6.142, 9.541], [7.098, 3.296, 5.797], [4.581, 2.198, 6.058], [8.854, 0.055, 7.224], [3.69, 2.328, 12.977], [5.42, 0.465, 12.165], [1.863, 7.658, 7.515], [9.547, 2.75, 10.138], [6.848, 3.04, 15.707], [6.754, 1.33, 11.841], [8.114, 7.74, 5.146], [9.233, 1.539, 23.897], [5.384, 9.488, 15.634], [8.125, 5.03, 20.371], [6.424, 1.536, 23.948], [9.234, 5.041, 23.895], [5.317, 1.52, 19.773], [1.494, 3.288, 22.136], [3.99, 8.537, 23.898], [3.332, 5.021, 20.156], [0.589, 2.545, 19.379], [2.472, 6.608, 16.013], [0.028, 10.286, 23.524], [5.313, 3.596, 18.119], [4.062, 3.18, 19.576], [3.984, 1.544, 23.893], [8.012, 8.526, 20.313], [7.862, 1.538, 22.425], [5.501, 10.034, 17.871], [4.025, 6.787, 21.939], [10.476, 8.338, 19.578], [9.24, 8.539, 23.898], [0.961, 9.519, 16.602], [2.718, 2.501, 18.13], [3.981, 5.041, 23.899], [6.423, 5.037, 23.949], [4.019, 3.294, 21.939], [1.552, 8.757, 18.407], [5.278, 6.788, 23.524], [6.713, 8.398, 18.52], [2.613, 5.039, 22.423], [9.399, 3.431, 19.758], [9.253, 6.707, 19.852], [4.041, 6.9, 19.704], [6.744, 3.288, 22.135], [0.031, 6.788, 23.52], [2.928, 7.196, 18.017], [3.826, 0.5, 15.554], [8.366, 1.556, 20.074], [0.576, 0.178, 19.068], [9.27, 3.287, 21.941], [10.247, 5.103, 17.133], [2.197, 9.864, 15.072], [7.861, 5.038, 22.424], [4.276, 10.296, 19.738], [9.273, 10.286, 21.94], [1.175, 5.038, 23.946], [3.798, 5.179, 15.321], [9.279, 10.162, 19.781], [1.174, 1.537, 23.952], [6.43, 8.539, 23.95], [6.748, 10.287, 22.132], [5.274, 3.288, 23.522], [9.071, 1.807, 14.628], [5.631, 6.592, 18.541], [6.749, 6.789, 22.138], [5.281, 10.286, 23.523], [1.498, 10.288, 22.136], [4.024, 10.285, 21.941], [8.289, 6.993, 18.164], [9.274, 6.789, 21.938], [2.764, 1.48, 20.352], [2.617, 8.539, 22.424], [2.61, 1.538, 22.425], [3.631, 8.451, 15.791], [10.463, 5.24, 19.207], [1.5, 6.79, 22.13], [3.737, 5.971, 12.181], [0.024, 3.287, 23.524], [2.783, 0.002, 18.392], [7.866, 8.538, 22.425], [1.181, 8.536, 23.947], [2.765, 8.564, 20.236], [1.66, 9.844, 9.165], [9.332, 9.099, 12.125], [7.988, 0.374, 11.59], [3.011, 10.126, 13.033], [8.241, 9.961, 18.107], [0.591, 7.008, 17.098], [3.007, 2.844, 15.83], [6.745, 5.325, 16.767], [1.408, 4.649, 16.187], [2.573, 7.777, 12.296], [1.685, 7.725, 14.486], [1.288, 1.52, 14.927], [6.824, 1.659, 17.888], [4.872, 4.584, 13.268], [8.729, 3.656, 17.873], [5.313, 8.597, 20.033], [6.708, 8.163, 16.452], [8.349, 7.924, 13.93], [9.264, 8.239, 16.089], [0.006, 10.148, 13.884]]}, "structure_after_r2SCAN": {"cell_angstrom": [10.5, 10.5, 29.0], "elements": "Si O Si O O O O O O Si O O Si O O O Si O O O Si O O O Si O O O O O Si O Si Si Si Si Si Si O O O O O Si Si O O O Si O O Si O Si Si O O Si O Si O O O O Si O O O O O Si O O Hf O O O O O O O O Hf Hf O Hf O O Hf O O O O O O O O O Hf Hf Hf Hf Hf Hf Hf O Hf O O O O O Hf Hf Hf Hf O O O Hf O O O Hf O O O Hf O O O O O Hf Hf O O O O Hf O Hf O O Pm Pm O O O O Pm Pm O Pm O O Pm Pm O O O O Pm O", "tags": "00101001100001000111111100000101000011100011011011010110011001000110111021122122111211212121211222121211122111121121221122221122221212211212122111111111111111111111", "positions_angstrom": [[4.132, 8.754, 5.75], [2.688, 8.373, 5.048], [0.426, 2.852, 11.106], [7.721, 10.191, 6.111], [6.633, 5.832, 14.335], [3.812, 10.216, 6.358], [1.936, 1.716, 5.869], [4.214, 3.301, 9.989], [7.056, 6.447, 11.988], [5.612, 3.394, 6.462], [0.353, 2.418, 7.958], [10.269, 0.332, 6.464], [8.254, 7.881, 8.286], [9.18, 5.5, 10.418], [8.756, 3.938, 7.721], [3.432, 5.638, 8.168], [9.342, 2.672, 8.552], [5.949, 8.355, 13.59], [9.26, 5.599, 15.452], [6.578, 2.239, 10.351], [7.056, 7.182, 13.561], [6.574, 4.862, 10.053], [0.371, 7.043, 11.804], [0.69, 4.387, 11.495], [0.407, 1.832, 6.42], [3.043, 1.366, 8.138], [9.001, 9.326, 8.268], [4.945, 4.82, 6.039], [0.233, 7.231, 5.37], [1.668, 2.46, 10.114], [9.237, 6.753, 5.808], [3.225, 8.031, 9.624], [8.638, 3.799, 6.094], [2.546, 6.866, 8.793], [3.883, 5.871, 6.613], [1.753, 7.31, 5.896], [0.247, 5.804, 10.837], [2.194, 1.18, 18.481], [3.492, 0.758, 10.565], [9.83, 2.774, 5.593], [2.514, 5.866, 5.718], [5.71, 3.415, 8.066], [7.131, 0.403, 14.996], [3.996, 0.77, 12.264], [7.04, 8.724, 5.892], [7.197, 2.202, 12.883], [0.782, 9.49, 10.666], [8.46, 1.379, 8.074], [5.826, 3.467, 9.664], [0.34, 1.871, 12.351], [4.424, 7.41, 6.638], [7.648, 5.999, 10.592], [5.634, 8.903, 5.088], [7.662, 1.83, 14.437], [10.669, 1.15, 13.848], [9.16, 6.843, 7.431], [8.917, 5.226, 5.38], [3.167, 2.107, 9.743], [7.773, 7.404, 9.719], [3.354, 1.25, 6.57], [6.888, 8.104, 7.414], [1.282, 6.138, 9.558], [7.098, 3.296, 5.797], [4.581, 2.198, 6.058], [8.854, 0.055, 7.224], [3.875, 2.26, 12.875], [5.546, 0.381, 11.98], [1.863, 7.658, 7.515], [9.585, 2.766, 10.129], [7.032, 2.924, 15.419], [6.907, 1.188, 11.623], [8.114, 7.74, 5.146], [9.687, 1.322, 23.394], [5.677, 9.41, 15.36], [8.552, 4.8, 19.869], [6.878, 1.32, 23.444], [9.688, 4.824, 23.391], [5.744, 1.291, 19.341], [1.948, 3.071, 21.632], [4.443, 8.321, 23.395], [3.743, 4.812, 19.699], [0.997, 2.326, 18.644], [2.784, 6.376, 15.66], [0.482, 10.069, 23.02], [5.926, 3.466, 17.879], [4.526, 2.987, 19.147], [4.438, 1.327, 23.39], [8.43, 8.308, 19.815], [8.315, 1.322, 21.921], [5.912, 9.901, 17.462], [4.479, 6.57, 21.435], [10.877, 8.098, 19.112], [9.694, 8.323, 23.394], [1.147, 9.302, 16.264], [3.257, 2.306, 17.633], [4.435, 4.824, 23.395], [6.877, 4.82, 23.445], [4.473, 3.078, 21.435], [1.943, 8.533, 17.989], [5.732, 6.571, 23.02], [7.125, 8.209, 18.068], [3.067, 4.822, 21.919], [9.845, 3.207, 19.252], [9.663, 6.469, 19.364], [4.459, 6.678, 19.237], [7.198, 3.072, 21.631], [0.485, 6.571, 23.016], [3.245, 6.871, 17.621], [4.147, 0.384, 15.126], [8.788, 1.342, 19.539], [1.057, -0.06, 18.759], [9.724, 3.07, 21.437], [10.58, 4.847, 16.622], [2.505, 9.692, 14.868], [8.315, 4.822, 21.92], [4.677, 10.096, 19.245], [9.727, 10.07, 21.436], [1.628, 4.822, 23.442], [4.109, 4.907, 15.006], [9.711, 9.941, 19.282], [1.628, 1.32, 23.448], [6.884, 8.323, 23.446], [7.201, 10.07, 21.628], [5.727, 3.072, 23.018], [9.313, 1.807, 14.461], [6.024, 6.408, 18.055], [7.203, 6.573, 21.634], [5.735, 10.07, 23.019], [1.951, 10.072, 21.632], [4.478, 10.068, 21.437], [8.667, 6.762, 17.683], [9.728, 6.573, 21.434], [3.176, 1.282, 19.84], [3.07, 8.322, 21.92], [3.064, 1.322, 21.921], [3.907, 8.351, 15.626], [10.86, 5.004, 18.704], [1.954, 6.573, 21.626], [3.862, 5.941, 12.014], [0.478, 3.07, 23.021], [3.17, -0.197, 17.835], [8.32, 8.322, 21.922], [1.635, 8.32, 23.443], [3.197, 8.378, 19.732], [1.967, 9.838, 9.123], [9.476, 9.078, 11.975], [8.084, 0.197, 11.278], [3.118, 10.002, 12.781], [8.694, 9.712, 17.604], [0.937, 6.745, 16.627], [3.275, 2.666, 15.365], [7.18, 5.07, 16.5], [1.711, 4.42, 15.639], [2.66, 7.707, 12.078], [2.046, 7.635, 14.199], [1.516, 1.315, 14.726], [7.234, 1.515, 17.563], [5.138, 4.621, 13.065], [9.049, 3.439, 17.416], [5.717, 8.4, 19.553], [7.099, 8.048, 16.015], [8.556, 7.799, 13.643], [9.575, 7.982, 15.748], [0.048, 10.039, 13.667]]}, "notes_on_the_results": {"known_limit": "Where our DFT code holds a lanthanide's 4f shell in the core, it uses pslibrary's PAW files with an added f projector. That projector was set by agreement with VASP, so a repeat in VASP isn't wholly independent. "}, "run_times": ["melt and quench of 2 cells with the learned potential PET-MAD, 64 runs (164 atoms): 2,072 to 5,028 s each on 4 vCPUs (AMD EPYC, Intel Xeon).", "r²SCAN relaxation in our DFT code, 128 runs (164 atoms): 156 to 1,005 s each on 16 vCPUs (AMD EPYC, Intel Xeon).", "HSE06 single point in our DFT code, 4 runs (164 atoms): 430 to 716 s each on 16 vCPUs (AMD EPYC, Intel Xeon)."]}